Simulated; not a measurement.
{"subject": "Si with N on 3.12% of the Si sites (1.5×10²¹ cm⁻³)", "series": ["Dopants on 3.12% of the Si sites of Si (1.5×10²¹ cm⁻³)", "N in Si"], "host": {"name": "Si", "space_group": "Fd-3m", "conventional_vectors_ang": {"a": [5.444, 0.0, 0.0], "b": [0.0, 5.444, 0.0], "c": [0.0, 0.0, 5.444]}, "about": "Its lattice was relaxed beforehand in our DFT code, with r²SCAN.", "conduction_edge_at": "0.83 of the way from Γ to X", "valence_edge_at": "Γ"}, "cell": {"about": "One neutral dopant in a periodic cell with the undoped lattice, so the dopants form an ordered array, all of them substitutional, with no pairs, clusters or compensating defects. It doesn't show whether so much can be dissolved, or how much of it would be active in a real sample. In particular, one neutral dopant can't form a negative DX centre by taking another's electron.", "formula": "Si31N", "nearest_dopants_apart_ang": 9.4, "vectors_ang": [[-5.444, 5.444, 5.444], [5.444, -5.444, 5.444], [5.444, 5.444, -5.444]]}, "structure": {"method": "r²SCAN in VASP 6.6.1 (our patched build), on a k-mesh of 3×3×3, through Γ, with our own optimiser. PBEsol first relaxed 6 starts with no symmetry in a cell of 64 atoms: the dopant on its site, with its neighbours moved out or in, with a bond broken in either of two ways, and shaken. r²SCAN then relaxed the lowest few there, each with the symmetry that it nearly had, and the best once more with no symmetry and a bond stretched. The lowest, and up to three others that might be lower at this concentration, were then relaxed in this cell. A form with less symmetry is taken only if it's lower by about 0.03 eV. In r²SCAN, a dopant whose valence differs from the replaced atom's began with a moment, and unless one is given lost it, or was lower without it. A hybrid's own relaxation, which wasn't run, might trap a carrier that this leaves free.", "site": "Si site, beside 4 Si", "point_group": "3m", "keeps_the_site's_symmetry": false, "dopant's_move_ang": 0.55, "bonds_ang": ["Si 1.859", "Si 1.859", "Si 1.859", "Si 3.081"], "moment_bohr_magnetons": 1.0, "the_replaced_atom's_bonds_ang": ["Si 2.357", "Si 2.357", "Si 2.357", "Si 2.357"], "atoms_near_the_dopant_ang": ["N 0.000 0.000 0.000", "Si -0.891 1.367 0.891", "Si -0.891 -0.891 -1.367", "Si 1.367 -0.891 0.891", "Si 1.779 1.779 -1.779", "Si 0.299 -2.383 2.383", "Si -2.383 0.299 2.383", "Si -2.383 -2.383 -0.299", "Si 2.934 0.324 2.323", "Si -2.323 2.934 -0.324", "Si 0.324 2.934 2.323", "Si 0.324 -2.323 -2.934", "Si 2.934 -2.323 -0.324", "Si -2.323 0.324 -2.934", "Si -1.034 -1.034 3.775", "Si -1.034 -3.775 1.034", "Si -3.775 -1.034 1.034"], "other_forms": [{"energy_over_it_eV": 0.18, "site": "Si site, beside 4 Si", "point_group": "-43m", "keeps_the_site's_symmetry": true, "dopant's_move_ang": 0.0, "bonds_ang": ["Si 2.043", "Si 2.043", "Si 2.043", "Si 2.043"]}], "notes": ["Another site or form lies close, and the other methods might prefer it."]}, "lattice_strain": {"method": "r²SCAN in VASP 6.6.1 (our patched build): the doped cell's stress, less the undoped cell's and corrected for the plane waves' cutoff and the forces left on its atoms, over the host's stiffness. This is the strain that would free the cell, to first order, averaged over the dopant's orientations. It includes the free carriers' own effect. The bands below are at the undoped lattice, and the gap's further change is the undoped host's under this strain, in r²SCAN.", "known_error": "Against measured lattices, for 17 dopants in Si, Ge, diamond, GaAs, GaSb and two oxides, the median error in the strain over the dopants' density was 0.25 Å³, or 9%, with every sign right, which passed our check. In those oxides, Nb's in SrTiO₃ was 1% too large, and Sn's in In₂O₃ 37% too small. It has no layered host.", "mean_linear_strain_percent": -0.937, "linear_strain_over_the_dopants'_density_ang3": -6.05, "gap's_further_change_eV": -0.048}, "bands": {"method": "Each method is a self-consistent run in VASP 6.6.1 (our patched build) on the structure above, with a Gaussian smearing of 0.08 eV and no spin–orbit coupling. Our own script unfolds its orbitals by projecting them on the host's Bloch states. A doped cell's band edge is where most of the weight of the host's edge state has gone, so the dopant's own states may lie in the gap beyond it. Where the dopant splits degenerate states, an edge or valley is the mean of those that fold onto one k-point of the cell. Changes are from the same cell with no dopant, and an edge's own shift is against the mean potential at the cores of the host's atoms beyond the dopant's neighbours. A share on an atom is that of the weight within all the atoms' spheres. Carriers count as free where over half of their orbital (or 35%, if that gives a whole number of them) lies on the host's few states nearest the edge, or nearly all on its nearest dozen, and the edge itself holds some. Two filled orbitals that share one such state evenly count as one. The plane waves reach 430 eV, with the PAW files N_GW and Si_GW. Levels are from the doped cell's valence edge, and their ranges are over the k-points that were run. The dopant's own are the states with over a quarter of their weight on it, within the energies that were looked at.", "known_error": "Which of a dopant's carriers are bound, and its own levels, weren't checked against measurements, and one dopant in a cell can't be a mixture of charge states. Mo on 6.25% of In₂O₃'s In sites has no free electrons here in HSE06, though measured Mo-doped films have 2 to 5×10²⁰ cm⁻³. In our tests on F in ZnO and Al in Si, a cutoff of 620 eV with finer grids moved the meta-GGAs' change of gap, Fermi level and mass by at most 1%. For Al in 54 atoms of Si, a finer k-mesh moved HSE06's by 3%, 1% and under 1%. The array's shape matters. For 147 dopants in two shapes of cell, scaled to one concentration, r²SCAN's change of gap differed by a median of 0.012 eV (28% of it), and for one in ten by over 0.04 eV, or more than its own size.", "HSE06, a screened hybrid": {"k_mesh": "2×2×2, shifted off Γ", "spin": "It was started with a moment, and the array's moments are all parallel. An edge's level is the two spins' mean.", "outcome": "It gives no free carriers.", "moment_bohr_magnetons": {"cell": 1.0, "in_the_dopant's_sphere": 0.06, "in_its_neighbours'": 0.23}, "undoped_gap_eV": 1.142, "gap_change_eV": 0.051, "conduction_edge": {"shift_eV": 0.001, "weight_kept_percent": 57, "on_the_dopant_percent": 5.6, "split_in_the_minority_spin_between": [{"shift_eV": -0.141, "weight_percent": 57}, {"shift_eV": 0.38, "weight_percent": 32}], "minority_spin_over_majority_eV": -0.285}, "valence_edge": {"shift_eV": -0.05, "weight_kept_percent": 81, "on_the_dopant_percent": 3.2, "split_in_the_majority_spin_between": [{"shift_eV": -0.129, "weight_percent": 56}, {"shift_eV": 0.185, "weight_percent": 25}], "minority_spin_over_majority_eV": -0.039}, "gap_between_the_cell's_filled_and_empty_bands_at_the_k_points_run_eV": 0.62, "impurity_bands_in_the_gap": [{"spin": "majority", "mean_eV": 0.12, "range_eV": [0.0, 0.24], "filled_percent": 100, "on_the_dopant_percent": 12, "on_its_neighbours_percent": 40, "can_hold_electrons": 1}], "energies_looked_at_eV": [-0.7, 3.4], "notes": ["The cell's own gap is narrower than that between these edges, since other states lie between them."]}, "r²SCAN, a meta-GGA": {"k_mesh": "6×6×6, shifted off Γ", "spin": "It was started with a moment, and the array's moments are all parallel. An edge's level is the two spins' mean.", "outcome": "It gives no free carriers.", "moment_bohr_magnetons": {"cell": 1.0, "in_the_dopant's_sphere": 0.06, "in_its_neighbours'": 0.23}, "undoped_gap_eV": 0.779, "gap_change_eV": 0.064, "conduction_edge": {"shift_eV": -0.001, "weight_kept_percent": 55, "on_the_dopant_percent": 6.2, "split_in_the_minority_spin_between": [{"shift_eV": -0.151, "weight_percent": 55}, {"shift_eV": 0.364, "weight_percent": 34}], "minority_spin_over_majority_eV": -0.301}, "valence_edge": {"shift_eV": -0.065, "weight_kept_percent": 79, "on_the_dopant_percent": 3.6, "split_in_the_minority_spin_between": [{"shift_eV": -0.111, "weight_percent": 56}, {"shift_eV": 0.001, "weight_percent": 23}], "minority_spin_over_majority_eV": -0.025}, "gap_between_the_cell's_filled_and_empty_bands_at_the_k_points_run_eV": 0.26, "impurity_bands_in_the_gap": [{"spin": "majority", "mean_eV": 0.1, "range_eV": [-0.09, 0.23], "filled_percent": 100, "on_the_dopant_percent": 13, "on_its_neighbours_percent": 37, "can_hold_electrons": 1}], "energies_looked_at_eV": [-1.2, 3.0], "notes": ["The cell's own gap is narrower than that between these edges, since other states lie between them."]}, "TASK, a meta-GGA made for band gaps": {"k_mesh": "6×6×6, shifted off Γ", "spin": "It was started with a moment, and the array's moments are all parallel. An edge's level is the two spins' mean.", "outcome": "It gives no free carriers.", "moment_bohr_magnetons": {"cell": 1.0, "in_the_dopant's_sphere": 0.06, "in_its_neighbours'": 0.27}, "undoped_gap_eV": 1.024, "gap_change_eV": 0.05, "conduction_edge": {"shift_eV": -0.022, "weight_kept_percent": 52, "on_the_dopant_percent": 6.2, "split_in_the_minority_spin_between": [{"shift_eV": -0.176, "weight_percent": 52}, {"shift_eV": 0.381, "weight_percent": 37}], "minority_spin_over_majority_eV": -0.307}, "valence_edge": {"shift_eV": -0.073, "weight_kept_percent": 80, "on_the_dopant_percent": 3.5, "split_in_the_minority_spin_between": [{"shift_eV": -0.127, "weight_percent": 56}, {"shift_eV": -0.004, "weight_percent": 24}], "minority_spin_over_majority_eV": -0.034}, "gap_between_the_cell's_filled_and_empty_bands_at_the_k_points_run_eV": 0.482, "impurity_bands_in_the_gap": [{"spin": "majority", "mean_eV": 0.1, "range_eV": [-0.08, 0.23], "filled_percent": 100, "on_the_dopant_percent": 12, "on_its_neighbours_percent": 38, "can_hold_electrons": 1}], "energies_looked_at_eV": [-0.8, 3.3], "notes": ["The cell's own gap is narrower than that between these edges, since other states lie between them."]}, "LAK, a meta-GGA made for gaps and bonding": {"k_mesh": "6×6×6, shifted off Γ", "spin": "It was started with a moment, and the array's moments are all parallel. An edge's level is the two spins' mean.", "outcome": "It gives no free carriers.", "moment_bohr_magnetons": {"cell": 1.0, "in_the_dopant's_sphere": 0.07, "in_its_neighbours'": 0.25}, "undoped_gap_eV": 1.137, "gap_change_eV": 0.03, "conduction_edge": {"shift_eV": -0.013, "weight_kept_percent": 56, "on_the_dopant_percent": 6.5, "split_in_the_minority_spin_between": [{"shift_eV": -0.138, "weight_percent": 56}, {"shift_eV": 0.362, "weight_percent": 33}], "minority_spin_over_majority_eV": -0.251}, "valence_edge": {"shift_eV": -0.043, "weight_kept_percent": 81, "on_the_dopant_percent": 3.3, "split_in_the_majority_spin_between": [{"shift_eV": -0.127, "weight_percent": 56}, {"shift_eV": 0.192, "weight_percent": 25}], "minority_spin_over_majority_eV": -0.03}, "gap_between_the_cell's_filled_and_empty_bands_at_the_k_points_run_eV": 0.547, "impurity_bands_in_the_gap": [{"spin": "majority", "mean_eV": 0.17, "range_eV": [0.0, 0.3], "filled_percent": 100, "on_the_dopant_percent": 14, "on_its_neighbours_percent": 39, "can_hold_electrons": 1}], "energies_looked_at_eV": [-0.7, 3.2], "notes": ["The cell's own gap is narrower than that between these edges, since other states lie between them."]}, "agreement": "The methods agree on the number of free carriers. At the undoped lattice the gap widens in HSE06, r²SCAN, TASK and LAK."}, "run_times": ["PBEsol relaxation of a doped cell in VASP, 6 runs (64 atoms): 239 to 654 s each on 8 vCPUs (AMD EPYC, Intel Xeon).", "r²SCAN relaxation of a doped cell in VASP, 2 runs (32 to 64 atoms): 702 to 1,013 s each on 16 vCPUs (AMD EPYC, Intel Xeon).", "r²SCAN relaxation of a doped cell in VASP, 2 runs (64 atoms): 1,055 to 1,968 s each on 32 vCPUs (AMD EPYC).", "r²SCAN relaxation of a doped cell in VASP (32 atoms): 378 s on 8 vCPUs (Intel Xeon).", "r²SCAN stress of the doped cell in VASP (32 atoms): 1,377 s on 16 vCPUs (Intel Xeon).", "r²SCAN stress of the undoped cell in VASP (32 atoms): 415 s on 8 vCPUs (Intel Xeon).", "r²SCAN bands of the doped cell in VASP (32 atoms): 550 s on 32 vCPUs (AMD EPYC).", "r²SCAN bands of the undoped cell in VASP (32 atoms): 430 s on 16 vCPUs (Intel Xeon).", "TASK bands of the doped cell in VASP (32 atoms): 670 s on 32 vCPUs (Intel Xeon).", "TASK bands of the undoped cell in VASP (32 atoms): 248 s on 16 vCPUs (AMD EPYC).", "LAK bands of the doped cell in VASP (32 atoms): 421 s on 32 vCPUs (AMD EPYC).", "LAK bands of the undoped cell in VASP (32 atoms): 287 s on 16 vCPUs (AMD EPYC).", "HSE06 bands of the doped cell in VASP (32 atoms): 1,173 s on 32 vCPUs (AMD EPYC).", "HSE06 bands of the undoped cell in VASP (32 atoms): 1,048 s on 16 vCPUs (AMD EPYC)."]}